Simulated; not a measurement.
{"formula": "KPbNiF6", "space_group": "P312", "property": "effective masses", "method": {"name": "r²SCAN+U without spin–orbit coupling or phonons, as the bare bands' conductivity masses, averaged over each edge's carriers at 300 K", "program": "The DFT code and BoltzTraP2 26.3.1"}, "notes": ["A carrier's mass is the harmonic mean over directions.", "The distance to the next band is the least at one k-point, among the states within 0.1 eV of the edge.", "The moments are held in their order, which a real crystal may have lost at 300 K. Another order, even of nearly the same energy, can halve or double a heavy mass.", "Values are capped at 50 mₑ. A heavier mass is only rough, and the interpolation's noise can make it far too light.", "These masses can depend strongly on the U, and with the same U two codes differed by a quarter in one of our tests. Real carriers in such a crystal may hop as small polarons, which are left out.", "The remaining notes are on the crystal's structure and ground state.", "In our tests on five chlorides and bromides, the gap in r²SCAN with a U was up to 1.5 eV too narrow. We have tested no fluoride, whose gap may be several eV too narrow.", "r²SCAN+U can choose the wrong magnetic order, or give one to a crystal that really has none."], "caution": "Some of these results are doubtful; see the notes after them.", "structure": {"cell": {"a": 5.692, "c": 5.578}, "sites": [["K", "1a", 0, 0, 0], ["Pb", "1d", "1/3", "2/3", 0.5], ["Ni", "1f", "2/3", "1/3", 0.5], ["F", "6l", 0.3845, 0.0332, 0.2972]], "relaxed_in": "r²SCAN+U (U = 2.4 eV on Ni)", "starting_structure": "a calculated one from the Alexandria database"}, "values": {"electron_mass_mₑ": 3.1, "electron_masses_by_direction_mₑ": {"in the ab plane": 2.1, "along c": 40}, "electron_density_of_states_mass_mₑ": 3.0, "effective_density_of_conduction_states_at_300_K_per_cm3": 1.3e+20, "distance_to_the_next_conduction_band_of_its_spin_eV": 3.74, "hole_mass_mₑ": 7.4, "hole_masses_by_direction_mₑ": {"in the ab plane": 4.9, "along c": "over 50"}, "hole_density_of_states_mass_mₑ": 12, "effective_density_of_valence_states_at_300_K_per_cm3": 1e+21, "distance_to_the_next_valence_band_of_its_spin_eV": 1.24}, "ground_state": {"method": "r²SCAN+U", "program": "dft", "energy_above_hull_meV_per_atom": 118, "magnetic_order": "antiferromagnetic"}, "notes_on_the_results": {"notes": ["Holes: 4.94 mₑ in the ab plane and 78000 along c, with a harmonic mean of 7.41. Their density-of-states mass, with all bands and valleys, is 11.7 mₑ. At the edge's own wavevector, the next band of its spin lies 1.33 eV lower. Among the states within 0.1 eV of the edge, that vertical distance falls to about 1.24 eV.", "The gap of these bands, 0.32 eV, is well under HSE06's, 1.17, but HSE06 can overstate the gaps of such compounds, so either may be the nearer.", "The real crystal may be a metal, without these band edges.", "The magnetic cell is twice as large as the crystal's primitive cell. That folds the bands, so the next band can be the same one, brought from another wavevector."], "on_the_method": {"known_error": "We have no test on magnets or on bands as narrow as its electrons' and holes', whose masses depend strongly on the functional and the U, and whose real carriers often hop as small polarons."}}, "run_times": {"this_property": ["r²SCAN+U single point with band energies, 5 runs (18 atoms, 150 k-points, spin-polarised): from 19 s (bands at 1 k-point) to 2.0 min (bands at 320 k-points) on 16 vCPUs (Intel Xeon), summing to 5.6 min.", "BoltzTraP2, band interpolation and Boltzmann transport (18 atoms, 4 bands, 171 irreducible k-points): 2 s on 4 vCPUs (AMD EPYC).", "Together these used 90 vCPU-minutes."]}}